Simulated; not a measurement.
{"film": "hydrogenated amorphous silicon nitride (SiN:H) with 20% H", "guest": "Y", "charge": "+1", "method": "Plane-wave PAW DFT in our DFT code, at Γ, in fixed periodic cells with one added atom of the guest. Many starts were proposed by a learned potential, and r²SCAN found every structure here, with a cutoff of 330 eV, coarse grids and a held total spin. Energies are single points at those structures, with a free spin and the program's search for lower electronic states, in r²SCAN, r²SCAN+rVV10 and PBEsol at 570 eV, and in HSE06 and DD-PBE0 at 510 eV. (The cutoffs are smooth, and the program's warnings quote their upper ends, 10% higher.) Another method may prefer another site, spin or path than r²SCAN's. DD-PBE0 is PBE0 with 1/ε∞ of exact exchange, here 0.28. A full shell with a wide gap was tested for a magnetic state only in r²SCAN. There is no spin–orbit coupling, and no thermal or zero-point term. A cell's highest filled and lowest empty Kohn–Sham levels are given where they lie at the guest, shifted for its images, which can put them outside the gap.", "cells": "The film is modelled by 5 periodic cells, with no surface, which were chosen from 12 for a low energy and a wide gap. Each was built from chosen groups, with no dangling bond, by Wooten, Winer and Weaire's bond switching on our own rough springs, at a chosen 2.5 g/cm³, so its chemistry is assumed, and a deposited film has more defects. The learned potential PET-MAD-S 1.6 then relaxed each, with or without a brief anneal, and kept whichever of 40 or more local disturbances lowered it, and r²SCAN+rVV10 relaxed it to zero stress. This record uses 4 of them. Once relaxed, the fourth has one twofold N.", "check_against_measurements": "This has only loose comparisons. r²SCAN's barrier of Cu⁺ is 31% over a tracer's 1.1 eV in a CVD nitride with 16% H (Gupta et al., Appl. Phys. Lett., 1992, where the charge is our assumption). Na⁺'s is nine times a fit to flat-band shifts, whose prefactor is too low for a hop in the bulk. In the method's main check, which it missed, singly charged ions' barriers in SiO₂ and As₂Se₃ were about a quarter too low.", "known_errors": "Cells' barriers scatter by a median 21% of their mean. A missed chain leaves a barrier too high, and a missed site too low. Searched twice as hard from another seed, 11 barriers under 2.8 eV moved by a mean of 7% (37% at worst). Higher ones are usually too high: 11 moved by a mean of 12% (39% at worst), mostly downwards. The RPA, at r²SCAN's structures, differed from 113 full shells' barriers by a mean of 4%, and VASP's r²SCAN from 14 barriers by 1%. In cells four times as large, 9 barriers at charge +1 moved by a mean of 1.4%, and 3 other saddles weren't found again. Real films have rarer and deeper traps, and other defects, than a few small cells do.", "film_alone": {"atoms_in_a_cell": {"Si": 44, "N": 62, "H": 26}, "density_g_per_cm3": 2.55, "r²SCAN_permittivity_at_Γ_as_a_median_of_three_cells": {"static": 6.71, "optical": 3.53}, "gap_at_Γ_eV": {"r²SCAN": 4.3, "r²SCAN+rVV10": 4.19, "PBEsol": 3.71, "HSE06": 5.17, "DD-PBE0": 6.19}, "flaws_summed_over_these_cells": {"N with 4 bonds": 1, "N with 2 bonds": 1}}, "definitions": "A cell's barrier is the highest top on the lowest chain of hops found that takes the guest from its lowest site to a site at least 10 Å away, and counts from the lowest site. The search, in r²SCAN, pulled the guest from the low sites in many directions, ran elastic bands between some of them, converged the saddles that mattered, and relaxed to both sides of each. The other methods were run only at the first site and r²SCAN's one or two highest tops, so they can miss their own highest. It's that atom's own barrier, with no field and no other defect. The charge is the whole cell's, and the barrier has no correction for its images. The film's strain energy is that of its atoms as they stand, with the guest taken away, over the untouched film. Its lasting change compares the last site with the first, each emptied and relaxed. Two of the film's atoms count as bonded up to 0.33 Å over their covalent radii's sum, unless both are Si, Ge, B or P and they share two or more N, O or C neighbours. A bond is listed as broken or made only if their distance also changes by over 0.5 Å, and a metal's contacts with metals, Si or Ge aren't listed.", "this_charge's_mean_energy_over_the_stablest_at_mid-gap_eV": {"r²SCAN": 0.0, "HSE06": 0.0}, "mean_barrier_eV": {"r²SCAN": 4.0, "r²SCAN+rVV10": 3.97, "PBEsol": 3.66, "HSE06": 4.06, "DD-PBE0": 4.1}, "methods_spread_percent_of_r²SCAN's": 11, "methods_agree_on_the_cells'_order": true, "rates": {"about": "log₁₀ of the rate a second of such a move, from each method's mean barrier, with an assumed prefactor of 10¹³ a second, no field, and the film and the charge unchanged. An error of 0.2 eV is 1.5 powers of ten at 400 °C.", "100 °C": {"r²SCAN": -41.0, "r²SCAN+rVV10": -40.6, "PBEsol": -36.4, "HSE06": -41.8, "DD-PBE0": -42.4, "r²SCAN's_slowest_and_fastest_cells": [-48.0, -36.5]}, "400 °C": {"r²SCAN": -16.9, "r²SCAN+rVV10": -16.7, "PBEsol": -14.4, "HSE06": -17.4, "DD-PBE0": -17.7, "r²SCAN's_slowest_and_fastest_cells": [-20.8, -14.5]}}, "by_cell": {"cell 1": {"search": "8 paths that a learned potential proposed, 334 pulls (43 of them drawing together atoms of the film that had lost a bond) and 5 bands met 140 sites and 39 converged saddles, in 12,255 force calls, of which the last 7,101 gained little or nothing.", "barrier_eV": {"r²SCAN": 3.73, "r²SCAN+rVV10": 3.73, "PBEsol": 3.6, "HSE06": 3.78, "DD-PBE0": 3.79}, "r²SCAN": {"lowest_site": {"film's_bonds_changed": {"broken": {"Si–N": 1, "N–H": 1}, "made": {"Si–H": 1}}, "neighbours_Å": "N 2.48, N 2.49, N 2.53, N 2.61, N 2.63, N 2.74, N 2.74", "guest's_Bader_charge_e": 2.2, "cell's_moment_μB": 0, "lowest_empty_level": {"over_the_film's_valence_edge_eV": 2.84, "share_on_the_guest": 0.62}, "film's_strain_energy_eV": 6.26, "atoms_within_3.6_Å_of_the_guest_xyz": "N 2.18 1.18 -0.02; N 0.07 0.81 -2.35; N 0.97 0.93 2.14; N -1.45 1.77 1.24; N -1.51 -0.70 2.03; N -1.73 -1.29 -1.68; N -0.39 -2.66 0.52; H 2.74 0.70 -0.73; H -1.09 -2.03 -1.98; Si 0.03 2.36 2.00; H -0.64 -3.06 -0.38; Si -1.37 0.04 -2.86; H -1.87 2.50 0.67; Si -2.63 0.64 1.80; Si -1.86 -2.28 1.37; Si 2.62 0.91 1.72; H 0.79 0.71 3.15; N 0.59 3.28 0.69; Si 1.81 2.87 -0.47; H -3.44 0.38 0.59"}, "highest_top": {"distance_from_the_lowest_site_Å": 6.3, "film's_bonds_changed_since_then": "none", "neighbours_Å": "H 2.10, N 2.26, N 2.27, H 2.33, H 2.44, N 2.77, N 3.07", "guest's_Bader_charge_e": 2.17, "cell's_moment_μB": 0, "lowest_empty_level": {"over_the_film's_valence_edge_eV": 1.71, "share_on_the_guest": 0.6}, "film's_strain_energy_eV": 6.44, "atoms_within_3.6_Å_of_the_guest_xyz": "H -1.63 0.35 1.28; N 0.80 -0.12 2.12; N 0.94 -0.66 -1.96; H -1.06 -1.65 1.26; H -1.79 0.26 -1.64; H 1.27 0.25 -2.33; N 2.76 -0.12 -0.03; H 1.71 -0.58 2.12; Si 2.29 -1.42 -1.04; Si -0.30 -1.46 2.56; N 1.54 -2.65 -0.14; H 2.10 2.19 -0.91; Si -3.08 -0.07 1.19; N -3.20 -1.30 -0.13; H -0.92 3.19 1.00; Si -3.10 -0.52 -1.69"}, "hops": [{"top_eV": 0.68, "neighbours_at_the_top_Å": "N 2.33, N 2.45, N 2.46, N 2.55, H 2.62, N 2.76, N 2.77, N 2.78", "next_site_eV": 0.46, "neighbours_there_Å": "N 2.43, N 2.47, N 2.54, N 2.59, H 2.66, N 2.69, N 2.69", "guest_moves_Å": 0.1, "film's_largest_move_Å": 2.3}, {"top_eV": 1.37, "neighbours_at_the_top_Å": "N 2.25, N 2.41, H 2.47, N 2.62, N 2.73, N 2.95, N 3.13", "next_site_eV": 0.57, "neighbours_there_Å": "H 2.10, N 2.26, N 2.55, N 2.61, N 2.72, N 3.10", "guest_moves_Å": 2.9, "film's_largest_move_Å": 1.1, "lesser_sites_passed": 2}, {"top_eV": 0.92, "neighbours_at_the_top_Å": "H 2.11, N 2.25, N 2.53, N 2.61, N 2.67", "next_site_eV": 0.62, "neighbours_there_Å": "N 2.30, H 2.46, N 2.59, N 2.59, N 2.69, N 2.83, N 2.87, N 3.04", "guest_moves_Å": 1.9, "film's_largest_move_Å": 0.7}, {"top_eV": 3.73, "neighbours_at_the_top_Å": "H 2.10, N 2.26, N 2.27, H 2.33, H 2.44, N 2.77, N 3.07", "next_site_eV": 2.86, "neighbours_there_Å": "H 2.21, N 2.36, N 2.43, N 2.44, H 2.53", "guest_moves_Å": 5.1, "film's_largest_move_Å": 1.3}, {"top_eV": 3.11, "neighbours_at_the_top_Å": "N 2.31, H 2.36, N 2.37, H 2.63, N 2.80, N 3.12", "next_site_eV": 2.3, "neighbours_there_Å": "N 2.23, H 2.40, N 2.48, H 2.58, H 2.78", "guest_moves_Å": 2.8, "film's_largest_move_Å": 1.5}], "film's_bonds_changed_at_the_end": "none", "lasting_change_in_the_film_eV": 0.0}}, "cell 2": {"search": "8 paths that a learned potential proposed, 742 pulls (136 of them drawing together atoms of the film that had lost a bond) and 23 bands met 313 sites and 85 converged saddles, in 31,820 force calls, of which the last 7,520 gained little or nothing.", "barrier_eV": {"r²SCAN": 3.67, "r²SCAN+rVV10": 3.66, "PBEsol": 3.21, "HSE06": 3.67, "DD-PBE0": 3.72}, "r²SCAN": {"lowest_site": {"film's_bonds_changed": {"broken": {"Si–N": 2, "N–H": 1}, "made": {"Si–N": 2, "Si–H": 1}}, "neighbours_Å": "N 2.15, H 2.23, N 2.33, N 2.66, N 2.70, N 2.73, N 2.91", "guest's_Bader_charge_e": 2.16, "cell's_moment_μB": 0, "film's_strain_energy_eV": 6.47, "atoms_within_3.6_Å_of_the_guest_xyz": "N 0.47 1.91 0.86; H -0.15 -2.20 0.29; N 1.26 0.61 -1.86; N 1.97 -1.74 -0.41; N -2.20 0.17 -1.56; N -2.36 -1.26 0.54; H 2.61 -0.99 -0.71; N -2.42 1.23 1.04; Si -1.37 -2.53 1.05; Si -2.65 1.58 -0.64; N 2.32 0.37 2.16; Si 1.60 1.97 2.11; H -2.07 0.38 -2.54; Si -0.43 3.25 0.39; Si -2.78 -1.42 -1.13; N -1.48 2.83 -0.92; H 3.05 0.40 1.44; N -0.73 -2.13 2.58; Si 0.81 -0.14 -3.33; N 0.30 -1.76 -2.96; Si 1.33 -2.65 -1.78; Si 1.91 2.09 -2.22"}, "highest_top": {"distance_from_the_lowest_site_Å": 2.8, "film's_bonds_changed_since_then": {"broken": {"Si–N": 1}, "made": {"Si–N": 1}}, "neighbours_Å": "H 1.99, N 2.31, N 2.35, N 2.35, N 2.61, N 2.63, N 3.10", "guest's_Bader_charge_e": 2.13, "cell's_moment_μB": 0, "lowest_empty_level": {"over_the_film's_valence_edge_eV": 2.68, "share_on_the_guest": 0.45}, "film's_strain_energy_eV": 7.29, "atoms_within_3.6_Å_of_the_guest_xyz": "H -0.64 -1.28 -1.38; N 1.69 1.52 0.43; N -0.60 -2.12 -0.77; N -0.33 0.44 2.28; N -1.19 0.33 -2.00; N -1.91 1.78 0.19; N 1.60 -1.95 0.76; H 2.35 1.30 -0.34; H 0.51 0.93 2.66; Si -1.31 1.99 -1.65; Si 0.07 -2.81 0.74; Si -1.23 1.94 1.80; N 0.29 2.69 -1.52; Si 0.87 3.02 0.04; H 0.74 0.71 -2.98; N -0.77 -2.44 2.21; Si -0.15 -1.12 3.20; N -0.08 3.22 1.54"}, "hops": [{"top_eV": 3.67, "neighbours_at_the_top_Å": "H 1.99, N 2.31, N 2.35, N 2.35, N 2.61, N 2.63, N 3.10", "next_site_eV": 2.16, "neighbours_there_Å": "N 2.29, N 2.31, N 2.33, N 2.52, H 2.59, N 2.63, N 2.94", "guest_moves_Å": 3.5, "film's_largest_move_Å": 1.6, "lesser_sites_passed": 1}, {"top_eV": 3.14, "neighbours_at_the_top_Å": "N 2.24, H 2.26, N 2.44, H 2.80, N 2.90, N 2.93, N 2.93", "next_site_eV": 1.82, "neighbours_there_Å": "N 2.23, N 2.38, H 2.50, N 2.58, N 2.62", "guest_moves_Å": 1.0, "film's_largest_move_Å": 3.1, "lesser_sites_passed": 2}, {"top_eV": 3.5, "neighbours_at_the_top_Å": "N 2.24, N 2.36, H 2.53, N 2.59, N 2.65, N 3.09", "next_site_eV": 1.93, "neighbours_there_Å": "H 1.99, N 2.23, N 2.48, N 2.63, N 2.63", "guest_moves_Å": 0.8, "film's_largest_move_Å": 2.5, "lesser_sites_passed": 2}, {"top_eV": 3.47, "neighbours_at_the_top_Å": "H 2.04, N 2.40, H 2.45, N 2.52, N 2.57, H 2.64, N 3.10", "next_site_eV": 2.01, "neighbours_there_Å": "N 2.14, H 2.31, N 2.43, N 2.47, H 2.48, N 2.68, N 2.70, N 2.92", "guest_moves_Å": 5.2, "film's_largest_move_Å": 3.1, "lesser_sites_passed": 8}, {"top_eV": 3.02, "neighbours_at_the_top_Å": "N 2.14, N 2.39, H 2.46, N 2.62, N 2.83, N 2.87, N 3.06, N 3.19", "next_site_eV": 2.29, "neighbours_there_Å": "N 2.25, H 2.31, N 2.51, N 2.53, N 2.55, N 2.72, N 3.17, N 3.18", "guest_moves_Å": 2.5, "film's_largest_move_Å": 2.1, "lesser_sites_passed": 1}, {"top_eV": 3.58, "neighbours_at_the_top_Å": "N 2.15, N 2.16, H 2.19, H 2.24, N 2.35, N 2.36", "next_site_eV": 3.24, "neighbours_there_Å": "H 2.02, N 2.29, N 2.31, N 2.31, N 2.31, N 2.81, N 2.95", "guest_moves_Å": 4.6, "film's_largest_move_Å": 2.2, "lesser_sites_passed": 4}], "film's_bonds_changed_at_the_end": {"broken": {"Si–N": 4, "Si–H": 2}, "made": {"Si–H": 2, "Si–N": 3}}, "lasting_change_in_the_film_eV": -1.23}}, "cell 3": {"search": "11 paths that a learned potential proposed, 284 pulls (46 of them drawing together atoms of the film that had lost a bond) and 30 bands met 242 sites and 57 converged saddles, in 19,233 force calls, of which the last 7,716 gained little or nothing.", "barrier_eV": {"r²SCAN": 4.1, "r²SCAN+rVV10": 4.05, "PBEsol": 3.63, "HSE06": 4.15, "DD-PBE0": 4.2}, "r²SCAN": {"lowest_site": {"film's_bonds_changed": {"broken": {"Si–N": 2}, "made": {"Si–Si": 1}}, "neighbours_Å": "N 2.21, N 2.25, N 2.54, N 2.62, H 2.63, N 2.64, N 2.75", "cell's_moment_μB": 0, "lowest_empty_level": {"over_the_film's_valence_edge_eV": 3.44, "share_on_the_guest": 0.36}, "film's_strain_energy_eV": 6.35, "atoms_within_3.6_Å_of_the_guest_xyz": "N 1.70 0.30 1.38; N -0.48 2.14 -0.47; N 0.79 0.92 -2.23; N -1.37 1.31 1.81; H -1.35 -1.34 -1.81; N -2.12 -0.87 -1.31; N 2.18 -1.11 -1.26; H -0.28 -2.79 -0.25; H 1.56 0.18 2.38; H -2.37 -1.06 1.50; Si -0.64 2.84 1.05; Si 2.44 0.49 -1.94; Si 0.37 2.60 -1.82; H -1.12 1.18 2.78; N 0.02 -1.69 -2.91; Si -0.03 -0.02 -3.46; N -2.55 -2.01 1.24; Si 3.28 0.79 1.01; N 3.19 1.41 -0.67"}, "highest_top": {"distance_from_the_lowest_site_Å": 7.4, "film's_bonds_changed_since_then": {"broken": {"Si–Si": 1, "Si–H": 1, "N–H": 1}, "made": {"Si–N": 2, "Si–H": 2}}, "neighbours_Å": "N 2.22, N 2.36, N 2.42, N 2.53, N 2.56, Si 2.68, N 2.84, N 2.89, N 3.05", "guest's_Bader_charge_e": 2.1, "cell's_moment_μB": 0, "lowest_empty_level": {"over_the_film's_valence_edge_eV": 2.77, "share_on_the_guest": 0.35}, "film's_strain_energy_eV": 8.23, "atoms_within_3.6_Å_of_the_guest_xyz": "N -1.71 0.69 1.23; N 1.72 1.47 0.69; N 2.18 -0.80 -0.69; N -2.08 0.56 -1.33; N -0.22 -2.52 -0.38; Si 2.51 -0.06 0.92; H -1.63 0.32 2.17; Si 1.21 -2.25 -1.22; N 1.60 -0.88 2.18; N 0.36 -1.20 -2.61; Si -1.27 -0.52 -2.56; Si -2.92 -0.08 0.12; N -2.50 -1.65 0.59; Si -1.92 -2.67 -0.67; Si -1.99 2.36 1.34; H 1.73 -1.89 2.21; H 0.63 1.60 -2.95; H -1.10 -1.70 2.80"}, "hops": [{"top_eV": 3.26, "neighbours_at_the_top_Å": "H 2.06, N 2.21, H 2.44, N 2.61, H 2.62, N 2.70", "next_site_eV": 1.06, "neighbours_there_Å": "H 1.98, N 2.33, H 2.35, N 2.41, H 2.44, H 2.54, H 2.77, N 3.01", "guest_moves_Å": 1.2, "film's_largest_move_Å": 2.8}, {"top_eV": 2.66, "neighbours_at_the_top_Å": "H 1.97, H 2.13, H 2.27, N 2.30, N 2.39, H 2.75", "next_site_eV": 1.74, "neighbours_there_Å": "H 1.96, H 2.19, N 2.37, H 2.42, N 2.43, H 2.46, N 2.66, N 2.84, N 3.09", "guest_moves_Å": 3.0, "film's_largest_move_Å": 1.4}, {"top_eV": 2.36, "top_is": "the highest point of a pull or a band, as no saddle converged", "neighbours_at_the_top_Å": "H 1.91, H 2.37, H 2.42, N 2.59, N 2.59, N 2.71, N 2.79, N 2.80, N 2.87, N 3.19", "next_site_eV": 1.92, "neighbours_there_Å": "H 2.19, H 2.24, H 2.42, N 2.45, N 2.57, N 2.64, N 2.72, N 2.83, N 2.99, N 3.00", "guest_moves_Å": 0.6, "film's_largest_move_Å": 1.6}, {"top_eV": 4.1, "neighbours_at_the_top_Å": "N 2.22, N 2.36, N 2.42, N 2.53, N 2.56, Si 2.68, N 2.84, N 2.89, N 3.05", "next_site_eV": 3.08, "neighbours_there_Å": "H 2.22, N 2.22, N 2.29, N 2.29, N 2.49, N 2.77, N 2.81", "guest_moves_Å": 3.9, "film's_largest_move_Å": 1.3, "lesser_sites_passed": 2}, {"top_eV": 3.79, "neighbours_at_the_top_Å": "H 2.06, N 2.15, N 2.27, N 2.49, H 2.71", "next_site_eV": 2.84, "neighbours_there_Å": "H 2.15, H 2.25, N 2.32, N 2.47, N 2.48, H 2.67", "guest_moves_Å": 2.5, "film's_largest_move_Å": 0.9}], "film's_bonds_changed_at_the_end": {"broken": {"Si–Si": 1, "Si–H": 1, "N–H": 1}, "made": {"Si–N": 2, "Si–H": 2}}, "lasting_change_in_the_film_eV": 1.38}}, "cell 4": {"search": "14 paths that a learned potential proposed, 594 pulls (194 of them drawing together atoms of the film that had lost a bond) and 14 bands met 292 sites and 101 converged saddles, in 28,456 force calls, of which the last 7,448 gained little or nothing. It had gone on from a lower site that was found after it first ended.", "barrier_eV": {"r²SCAN": 4.52, "r²SCAN+rVV10": 4.44, "PBEsol": 4.19, "HSE06": 4.65, "DD-PBE0": 4.69}, "r²SCAN": {"lowest_site": {"film's_bonds_changed": {"broken": {"Si–N": 3, "Si–H": 1}, "made": {"Si–N": 2, "Si–H": 1}}, "neighbours_Å": "N 2.21, H 2.27, N 2.43, N 2.47, N 2.53, Si 2.85", "guest's_Bader_charge_e": 1.99, "cell's_moment_μB": 0, "highest_filled_level": {"over_the_film's_valence_edge_eV": 0.54, "share_on_the_guest": 0.18}, "lowest_empty_level": {"over_the_film's_valence_edge_eV": 2.98, "share_on_the_guest": 0.38}, "film's_strain_energy_eV": 2.81, "atoms_within_3.6_Å_of_the_guest_xyz": "N 1.63 1.46 0.32; H -0.39 0.79 -2.09; N -1.58 -1.51 1.07; N 0.64 0.36 2.35; N 0.87 -2.07 1.16; Si 2.08 -1.00 -1.68; H -2.38 -1.53 0.43; Si -0.60 -2.92 0.83; H 1.78 -2.40 0.87; Si 2.11 1.28 1.92; Si 0.96 -1.28 2.70; Si -0.10 2.21 -2.55; N 0.19 3.18 -1.16; Si 1.66 2.98 -0.23; N -0.76 -3.22 -0.90"}, "highest_top": {"distance_from_the_lowest_site_Å": 9.3, "film's_bonds_changed_since_then": {"broken": {"Si–N": 2, "Si–H": 1, "N–H": 1}, "made": {"Si–N": 3, "Si–H": 2}}, "neighbours_Å": "N 2.08, N 2.25, N 2.38, N 2.61, N 2.66", "guest's_Bader_charge_e": 2.12, "cell's_moment_μB": 0, "lowest_empty_level": {"over_the_film's_valence_edge_eV": 2.64, "share_on_the_guest": 0.47}, "film's_strain_energy_eV": 7.11, "atoms_within_3.6_Å_of_the_guest_xyz": "N -1.20 -1.35 -1.04; N 0.71 1.11 1.82; N 1.71 -1.03 -1.31; N -2.15 1.19 0.90; N 2.01 1.56 -0.80; Si 0.17 -1.99 -1.86; H 0.85 0.46 2.59; Si 2.30 1.56 1.00; Si -0.88 1.90 2.10; Si -2.49 -0.53 -1.85; Si 2.32 0.41 -2.10; N -2.31 1.20 -1.93; N 1.69 -2.56 1.40; Si -2.69 2.11 -0.50"}, "hops": [{"top_eV": 4.36, "neighbours_at_the_top_Å": "H 1.97, H 2.12, N 2.42, H 2.78, N 2.89", "next_site_eV": 3.05, "neighbours_there_Å": "H 2.00, N 2.14, N 2.44, N 2.62, Si 3.39", "guest_moves_Å": 4.1, "film's_largest_move_Å": 2.0, "lesser_sites_passed": 1}, {"top_eV": 3.51, "neighbours_at_the_top_Å": "H 2.05, N 2.11, N 2.36, N 3.15", "next_site_eV": 2.73, "neighbours_there_Å": "H 2.06, N 2.12, N 2.48, N 2.75", "guest_moves_Å": 2.5, "film's_largest_move_Å": 1.7}, {"top_eV": 3.33, "top_is": "the highest point of a pull or a band, as no saddle converged", "neighbours_at_the_top_Å": "H 2.09, N 2.21, N 2.44, N 2.86", "next_site_eV": 2.06, "neighbours_there_Å": "N 2.29, N 2.32, N 2.42, N 2.57, N 2.61", "guest_moves_Å": 1.7, "film's_largest_move_Å": 5.7, "lesser_sites_passed": 2}, {"top_eV": 3.8, "neighbours_at_the_top_Å": "N 2.25, N 2.37, N 2.52, N 2.63, N 2.72", "next_site_eV": 2.7, "neighbours_there_Å": "N 2.18, N 2.33, N 2.38, N 2.59", "guest_moves_Å": 0.3, "film's_largest_move_Å": 1.5, "lesser_sites_passed": 1}, {"top_eV": 4.07, "neighbours_at_the_top_Å": "N 2.18, N 2.33, N 2.38, N 2.59", "next_site_eV": 1.28, "neighbours_there_Å": "N 2.18, N 2.32, N 2.38, N 2.60", "guest_moves_Å": 0.1, "film's_largest_move_Å": 4.7, "lesser_sites_passed": 1}, {"top_eV": 4.52, "neighbours_at_the_top_Å": "N 2.08, N 2.25, N 2.38, N 2.61, N 2.66", "next_site_eV": 2.28, "neighbours_there_Å": "N 2.19, N 2.41, N 2.46, N 2.49, N 2.49, N 2.87, N 2.88, N 2.89, N 3.07", "guest_moves_Å": 3.3, "film's_largest_move_Å": 1.4}], "film's_bonds_changed_at_the_end": {"broken": {"Si–N": 2, "Si–H": 1, "N–H": 1}, "made": {"Si–N": 3, "Si–H": 2}}, "lasting_change_in_the_film_eV": 2.17}}}, "doubts": ["Some of these results are doubtful; see the notes after them."], "notes_on_the_results": {"doubts": ["In cell 3 the guest leaves the film damaged, so a lower way probably exists, which may be a collective one.", "In cell 4 the guest leaves the film damaged, so a lower way probably exists, which may be a collective one."]}, "run_times": ["further relaxations at one charge, in r²SCAN at the searches' cutoff, in our DFT code, 4 runs (133 atoms): 837 to 1,060 s each on 8 vCPUs (AMD EPYC).", "a stretch of the search for hops, in r²SCAN at the searches' cutoff, in our DFT code, 16 runs (133 atoms): 4 to 8,016 s each on 8 vCPUs (AMD EPYC, Intel Xeon).", "searches for saddles and their ends with a learned potential, and not DFT, 10 runs (133 atoms): 208 to 661 s each on one shared H100.", "saddles from proposed paths, in r²SCAN at the searches' cutoff, in our DFT code, 4 runs (133 atoms): 3,206 to 8,999 s each on 8 vCPUs (AMD EPYC).", "single points in r²SCAN, with the search for lower states, in our DFT code, 17 runs (132 to 133 atoms): 98 to 1,330 s each on 8 vCPUs (AMD EPYC, AMD EPYC 9755, Intel Xeon).", "single points in r²SCAN, then r²SCAN+rVV10, then PBEsol, with the search for lower states, in our DFT code, 10 runs (133 atoms): 126 to 469 s each on 8 vCPUs (AMD EPYC, AMD EPYC 9755, Intel Xeon).", "single points in HSE06, then DD-PBE0, with the search for lower states, in our DFT code, 2 runs (133 atoms): 23 to 24 s each on one H200.", "relaxations of the film with the guest taken out, in r²SCAN at the searches' cutoff, in our DFT code, 5 runs (132 atoms): 197 to 1,058 s each on 4 vCPUs (AMD EPYC, AMD EPYC 9755, Intel Xeon).", "a stretch of the search for hops, in r²SCAN at the searches' cutoff, in our DFT code, 6 runs (133 atoms): 5,549 to 7,431 s each on 16 vCPUs (AMD EPYC, Intel Xeon, Intel Xeon 6975P-C).", "bands that could complete a lower chain, in r²SCAN at the searches' cutoff, in our DFT code, 2 runs (133 atoms): 46 to 48 s each on one H100.", "single points in HSE06, then DD-PBE0, with the search for lower states, in our DFT code, 2 runs (133 atoms): 486 to 653 s each on 16 vCPUs (Intel Xeon).", "single points in HSE06, then DD-PBE0, with the search for lower states, in our DFT code, 6 runs (133 atoms): 24 to 35 s each on one H100.", "a stretch of the search for hops, in r²SCAN at the searches' cutoff, in our DFT code, 2 runs (133 atoms): 302 to 874 s each on one H100.", "saddles from proposed paths, in r²SCAN at the searches' cutoff, in our DFT code (133 atoms): 298 s on one H100."]}